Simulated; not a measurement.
{"formula": "NaWO3", "space_group": "Pm-3m", "property": "magnetic moments under pressure", "method": {"name": "r²SCAN+U (U = 3 eV on W), from cells of slightly less and more volume with the shape and atoms relaxed, at 0 K", "program": "dft", "known_error": "In our tests of r²SCAN on three strongly magnetic metals, the net moment's fall with pressure was within 12% of the measured one in two of them, but three times too small in YFe₂, and in 29 crystals whose d ln m/d ln V was 1 or more, another meta-GGA found no magnetic order in half, and typically differed by a factor of two in the rest."}, "notes": ["The values leave out spin–orbit coupling.", "The remaining notes are on the crystal's structure and ground state.", "The magnetic orders were compared without spin–orbit coupling, which is strong on W, and can change which is lowest.", "r²SCAN+U can choose the wrong magnetic order, or give one to a crystal that really has none.", "A U can give moments to a compound with one d electron that really has none, as it does the metal SrVO₃, and VO₂, whose ions really pair."], "caution": "Some of these results are doubtful; see the notes after them.", "structure": {"cell": {"a": 3.886}, "sites": [["Na", "1a", 0, 0, 0], ["W", "1b", 0.5, 0.5, 0.5], ["O", "3c", 0, 0.5, 0.5]], "relaxed_in": "r²SCAN+U (U = 3 eV on W)", "starting_structure": "a calculated one from the Materials Project"}, "values": {"log_moment_slope_with_log_volume": null, "hydrostatic_bulk_modulus_GPa": 206}, "ground_state": {"method": "r²SCAN+U", "program": "dft", "energy_above_hull_meV_per_atom": 23, "magnetic_order": "antiferromagnetic"}, "notes_on_the_results": {"notes": ["With 2% less and more volume (steps of 0.02 in ln V), and the shape and atoms relaxed, in the same magnetic order, the pressure changes by +4.04 and −4.20 GPa, which is a bulk modulus of 206 GPa.", "The integral of the spin density's size, which is 0.17 μB per atom, changes by −34.08% when squeezed and by +5.99% when stretched. Those make no single slope, as where the spin state changes. The squeezed side alone gives a d ln m/d ln V of 17.04 and the stretched side 3.00, and neither counts as a result.", "The remaining notes are on the crystal's structure and ground state.", "The lowest calculated mixture of competing phases rests on the fitted energy of W, with which that metal's compounds are usually off by 0.1 eV for each of its atoms, and seldom by over 0.3. Alloys and other metal-rich compounds of W are left out in r²SCAN+U, and one of them might lower the mixture.", "The crystal comes out as a metal with its U, which suits insulators: a U favours moments, and an order of charges or orbitals that would open a gap can be missed."]}, "run_times": {"this_property": ["r²SCAN+U relaxation in a fixed cell, 5 runs (20 atoms, 500 k-points, spin-polarised): from 15 s (1 step) to 45 s (3 steps) on 16 vCPUs (AMD EPYC), summing to 2.5 min."]}}